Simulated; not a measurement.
{"property": "capture of carriers at a defect's level", "host": "bixbyite In₂O₃", "formula": "In2O3", "space_group": "Ia-3", "defect": "N on a site of O next to Sn on a site of In", "symbol": "N_O–Sn_In", "level": "(+2/+1)", "lies_on": "site 1 of In's 2 kinds (6 O at a mean 2.18 Å in the crystal)", "series": ["Capture at the levels of N_O–Sn_In in bixbyite In₂O₃", "Capture at the (+2/+1) level of N_O in bixbyite In₂O₃, alone and with a neighbouring defect", "Capture at the (+2/+1) level of Sn_In in bixbyite In₂O₃, alone and with a neighbouring defect"], "method": "Every value is calculated by DFT, and not measured, in our plane-wave PAW DFT code. Each is under its method's name: the screened hybrid HSE06; DD-r²SCAN, which is r²SCAN with a share of 1/ε∞ = 0.232 of unscreened exact exchange; the middle-range hybrid HISS; or plain r²SCAN, whose gap is too narrow. The cell has 160 sites, on r²SCAN's lattice, with one mean-value k-point and smooth cutoffs centred on 510 eV (HSE06 and HISS) and 540 eV (DD-r²SCAN and r²SCAN). Each charge's start came from a search of many sites, shapes and spins in r²SCAN and HSE06, on an earlier build. HSE06 relaxed those starts. To find two states that a downhill path joins, one charge's structure is then given the other charge and relaxed. Each method relaxed both states at those spins, and followed each along the line through the minima, with closed shells kept unpolarised. Lower electronic states were searched for at both minima's structures, and not at the other points. The points take a looser SCF tolerance than the default, which moved a test's energy by under 0.2 meV. Where the carrier leaves its orbital on the defect, the difference of the two curves is extended as a straight line. Levels have Kumagai and Oba's correction (Phys. Rev. B 89, 195205), and count from that method's own band edges. The ions beyond the cell are added, as a second vibration that a point charge displaces, to the relaxation energies, Huang–Rhys factors, light, barriers and cross-sections. Cross-sections follow Alkauskas, Yan and Van de Walle (Phys. Rev. B 90, 075202), on each method's anharmonic curves. All take HSE06's electron–phonon coupling with the bands within 26 meV of the edge, uncorrected for the cell's charge, and a point charge's Sommerfeld factor at HSE06's harmonic mean mass. That analysis is by our own code. There is no spin–orbit coupling, dispersion term, vibrational entropy or narrowing of the gap by vibrations.", "lab_check": {"result": "This kind missed most of the marks that were set before it was compared with measurements. Only its levels passed. The figures are HSE06's, mostly for Si, Ge and GaN, and no gate oxide or silicon nitride was checked.", "levels": "Passed in HSE06 and DD-r²SCAN, and missed in the other two. 55 of 57 were found, and missed by 0.13 eV on average (10% of the gap), and by up to 0.67. DD-r²SCAN's missed by 0.13, HISS's by 0.18 and r²SCAN's by 0.28. Differences within a host missed by 0.14 eV, which is 90% of their mean size, though those over 0.2 eV had the right sign in 93% of pairs. The only three in oxides (Ga₂O₃ and ZnO) were all about 0.4 eV too shallow (34 to 71% of their depth). HSE06's gaps of GaN and AlN are 8% too narrow, and the other hybrids' 5 to 16% too wide. Oxides' gaps may be further off.", "relaxation_energies": "Missed. 20 were too large by 0.17 eV on average (53% of the measured mean), as an offset and not a factor, and the other hybrids' were larger still. In GaN about 0.07 eV of that comes from how the measured ones are defined. Changes within a host were good to 28%, and those over 0.1 eV had the right sign in 96% of pairs. Ten phonon energies were 37% too low, largely as they leave out the ions beyond the cell.", "light": "Missed. All 16 energies were too low, by 0.45 eV on average (17%; DD-r²SCAN's missed by 12% and HISS's by 11%) and by up to 1.3 in ZnO, though changes over 0.2 eV within a host all had the right sign. Ten widths in GaN were within 11% on average, but their order was unreliable.", "cross_sections": "Missed badly. 30 of 44 got a value. The 16 that release under three times their relaxation energy were off by a median factor of 10, and by up to 10⁵. The other 14 were off by a median factor of about 6,000, and by up to 10¹⁰ or more, nearly all too low, as were all 7 at attractive centres.", "barriers": "Missed. The cross-sections' own had a value for only 11, which missed by 0.02 eV on average, or as much as their size. Of the 16 classical barriers on the curves, 8 were under 0.1 eV, and the rest were 0.12 to 2.3 eV. So a high barrier or a small cross-section here doesn't show that the real capture is slow."}, "known_error": "A random sample, of 69 levels of 25 defects, was repeated in HSE06 in a cell about twice as large, at one k-point. In gaps over 2 eV the levels moved by 0.3% of the gap on average, the relaxation energies by 1.5% of their mean and the barriers by 5% of theirs. In narrower gaps those were 1.3%, 7% and 27%, the last mostly in a few cases. Cross-sections typically moved under twofold, but at worst by over 10⁵ (in Ge). By the later, fuller set of those repeats, about one in nine distances between the minima, and one in seven Huang–Rhys factors, moved by 10% or more. Searching 26 crossings in all coordinates changed their barriers by about 20% of their mean, and lowered 5 by over 0.1 eV. In a small cell, VASP's HSE06 repeated 172 sums of the two relaxation energies to 0.3% of their mean in the wider gaps, and to 0.5% in the narrower. In one more it ended in another electronic state, and was 55% higher. A barrier that rests on an extended curve is rough. Searching 61 defects again, with three times the random moves, found a lower state at 7 of their 183 stable charges (4%).", "definitions": "Q is the mass-weighted distance along the straight line from the higher charge's minimum (x = 0) to the lower's (x = 1). A charge's relaxation energy is its energy at the other's structure above its own minimum. Its phonon energy is from the cell's curvature along Q about that minimum, and its Huang–Rhys factor counts the phonons in its relaxation. A barrier on the curves is the least classical energy at which the two states meet, with the carrier at its band's edge. Tunnelling or a crossing off the line can make a real activation energy far lower, and a repulsive centre's field adds to it. Marcus's is (released − λ)²/4λ, for the mean relaxation energy λ, where the two are within twofold. A capture is inverted if it releases more than the final charge's relaxation energy. Light's energies are vertical ones, between the level and that band's edge. They're given where they lie in the gap and both charges keep the carrier on the defect, and don't show that it glows. A width is at half height, for a Gaussian. It takes one vibration along the line for all those in the cell, and so is narrower than they would give wherever soft and stiff ones both take part. A cross-section is for direct capture by many phonons alone, into one final structure, and is the coefficient over √(3kT/m), with the density-of-states mass. It leaves out capture through excited or hydrogen-like states, other vibrations, Auger capture and light, so a real one can be far larger. The carrier is taken to be in its band, though many oxides trap holes by themselves. A host's atom between the sites, with an empty site beside it, has sometimes just swung aside by about 1 Å, with its bonds whole. A small v is a vacancy.", "notes_with_values_in_HSE06_unless_they_name_another_method": ["In this host HSE06 traps a hole with no defect, about 0.12 eV from its band's edge. So a defect binds one only by as much as its level is deeper than that.", "Some of these results are doubtful; see the notes after them."], "band_gap_eV": {"HSE06": 2.6, "DD-r²SCAN": 3.52, "HISS": 3.55, "r²SCAN": 1.67}, "level_above_valence_band_eV": {"HSE06": 1.2, "DD-r²SCAN": 1.4, "HISS": 1.57, "r²SCAN": 0.27}, "distance_between_the_minima_u½Å": {"HSE06": 5.65, "DD-r²SCAN": 5.63, "HISS": 5.79, "r²SCAN": 5.42}, "longest_move_of_an_atom_Å": {"HSE06": 0.85, "DD-r²SCAN": 0.86, "HISS": 0.88, "r²SCAN": 0.81}, "part_of_each_relaxation_energy_from_ions_beyond_the_cell_eV": 0.22, "states": [{"charge": 2, "net_spin_μB": 0, "structure_in_HSE06": "One N lies 0.70 Å from a 4-fold site of O, with 1 O at 1.55 Å, 2 In at 2.15 to 2.30 Å and 1 Sn at 2.18 Å. One Sn lies on a 6-fold site of In, with 5 O at 2.09 to 2.10 Å and 1 N at 2.18 Å. Those two atoms are 2.18 Å apart. Of the host's other atoms, these have drawn apart: In–O from 2.23 to 3.19 Å.", "relaxation_energy_eV": {"HSE06": 2.07, "DD-r²SCAN": 2.15, "HISS": 2.46, "r²SCAN": 1.21}, "phonon_energy_meV": {"HSE06": 61, "DD-r²SCAN": 60, "HISS": 65, "r²SCAN": 54}, "Huang_Rhys_factor": {"HSE06": 33.0, "DD-r²SCAN": 35.0, "HISS": 38.0, "r²SCAN": 21.0}}, {"charge": 1, "net_spin_μB": 1, "structure_in_HSE06": "One N lies on a 4-fold site of O, with 1 Sn at 2.12 Å, 3 In at 2.17 to 2.52 Å and 1 O at 2.77 Å. One Sn lies on a 6-fold site of In, with 5 O at 2.07 to 2.11 Å and 1 N at 2.12 Å. Those two atoms are 2.12 Å apart.", "relaxation_is_a_rough_one_from_an_extended_curve_in": "HSE06, DD-r²SCAN, HISS and r²SCAN", "relaxation_energy_eV": {"HSE06": 3.71, "DD-r²SCAN": 4.08, "HISS": 4.44, "r²SCAN": 3.32}, "phonon_energy_meV": {"HSE06": 37, "DD-r²SCAN": 38, "HISS": 39, "r²SCAN": 35}, "Huang_Rhys_factor": {"HSE06": 99.0, "DD-r²SCAN": 100.0, "HISS": 110.0, "r²SCAN": 91.0}}], "electron_capture": {"reaction": "N_O–Sn_In(+2) + e⁻ → N_O–Sn_In(+1)", "centre": "attractive", "energy_released_eV": {"HSE06": 1.41, "DD-r²SCAN": 2.12, "HISS": 1.98, "r²SCAN": 1.4}, "barrier_rests_on_an_extended_curve_in": "DD-r²SCAN", "Marcus's_barrier_eV": {"HSE06": 0.19, "DD-r²SCAN": 0.08, "HISS": 0.16}, "no_cross_section": "No usable electron–phonon coupling was obtained."}, "hole_capture": {"reaction": "N_O–Sn_In(+1) + h⁺ → N_O–Sn_In(+2)", "centre": "repulsive", "energy_released_eV": {"HSE06": 1.2, "DD-r²SCAN": 1.4, "HISS": 1.57, "r²SCAN": 0.27}, "Marcus's_barrier_eV": {"HSE06": 0.25, "DD-r²SCAN": 0.24, "HISS": 0.26}, "no_cross_section": "No usable electron–phonon coupling was obtained."}, "agreement_between_methods": {"the_level_lies": {"in the gap's lower half": "HSE06, DD-r²SCAN, HISS and r²SCAN"}, "the_lower_barrier_on_the_curves_is": {"the hole's": "HSE06, DD-r²SCAN and HISS", "the electron's": "r²SCAN"}, "the_electron's_capture_is": {"not inverted": "HSE06, DD-r²SCAN, HISS and r²SCAN"}, "the_hole's_capture_is": {"not inverted": "HSE06, DD-r²SCAN, HISS and r²SCAN"}, "range_of_λ_among_the_hybrids_as_percent_of_its_mean": 18}, "atoms_in_HSE06": {"orbital_that_takes_the_carrier": "By Löwdin's projections at x = 0.5 and one k-point, which can make like atoms differ, it has 54% on N1 (mostly p) and 25% on O1 (mostly p), and 2% on the half of the atoms that is furthest from the defect.", "bonds_and_near_distances_that_change_most_Å_from_+2_to_+1": ["O1–N1 1.546 → 2.811", "In6–O1 3.193 → 2.226", "In3–N1 3.032 → 2.516", "In4–O1 2.332 → 2.179", "In5–O1 2.332 → 2.194", "In7–O7 2.250 → 2.138"], "columns": "atom | place at x = 0, in Å from the defect's middle | move to x = 1, in Å | moments at x = 0 and 1, in μB | Bader charges likewise", "nearest_atoms": ["N1 | 0.56 -0.29 0.89 | 0.13 -0.32 -0.37 | 0.00 0.73 | -0.94 -1.18", "Sn1 | -0.56 0.29 -0.89 | 0.00 -0.06 -0.08 | 0.00 0.02 | 2.48 2.49", "O1 | 0.45 0.71 2.06 | 0.35 0.48 0.62 | 0.00 0.04 | -0.94 -1.30", "O2 | -1.82 1.11 -2.34 | -0.01 0.00 -0.01 | 0.00 0.00 | -1.32 -1.32", "O3 | -1.58 1.67 0.30 | 0.12 -0.06 0.02 | 0.00 0.01 | -1.31 -1.32", "O4 | -1.95 -1.05 -0.08 | -0.03 -0.01 -0.02 | 0.00 0.00 | -1.32 -1.32", "O5 | 0.83 1.54 -1.86 | -0.01 -0.02 -0.03 | 0.00 0.00 | -1.31 -1.32", "O6 | 0.41 -1.13 -2.10 | -0.02 -0.04 -0.13 | 0.00 0.04 | -1.31 -1.31", "In1 | 2.56 0.19 1.50 | -0.17 0.05 0.06 | 0.00 0.01 | 1.94 1.93", "In2 | -0.55 -2.27 1.27 | 0.00 -0.05 -0.04 | 0.00 0.01 | 1.93 1.93", "In3 | 2.09 -2.04 -1.05 | -0.03 0.01 0.02 | 0.00 0.04 | 1.94 1.94", "In4 | -0.60 0.15 4.06 | 0.06 0.07 0.03 | 0.00 0.00 | 1.97 1.98", "In5 | -0.61 2.78 1.84 | 0.09 -0.01 0.07 | 0.00 0.00 | 1.98 1.98", "In6 | 2.07 2.47 4.17 | -0.07 -0.06 -0.08 | 0.00 0.00 | 1.93 1.97", "O7 | 0.45 1.61 5.28 | -0.01 0.03 0.16 | 0.00 0.00 | -1.30 -1.31", "In7 | -0.53 2.75 6.95 | -0.01 0.00 0.03 | 0.00 0.00 | 1.97 1.97"]}, "curves_in_HSE06": {"columns": "x | Q in u½Å | the cell's energy in eV above its own minimum, of N_O–Sn_In(+2) | of N_O–Sn_In(+1). Brackets mark a point that the curve leaves out, as one charge's electrons are changing their state there or before it, and a dash one that wasn't obtained.", "points": ["-0.32 | -1.81 | 2.676 | (4.273)", "-0.26 | -1.46 | 1.459 | (3.059)", "-0.19 | -1.05 | 0.634 | (2.238)", "-0.13 | -0.75 | 0.280 | (1.886)", "0.00 | 0.00 | 0.000 | (1.608)", "0.12 | 0.71 | 0.144 | (1.754)", "0.25 | 1.41 | 0.449 | 1.949", "0.38 | 2.12 | 0.798 | 1.342", "0.50 | 2.83 | 1.126 | 0.871", "0.62 | 3.53 | 1.402 | 0.513", "0.75 | 4.24 | 1.611 | 0.245", "0.88 | 4.95 | 1.751 | 0.067", "1.00 | 5.65 | 1.852 | 0.000", "1.19 | 6.70 | 2.134 | 0.201", "1.31 | 7.40 | 2.582 | 0.656", "1.43 | 8.06 | 3.365 | 1.466", "1.53 | 8.65 | (4.542) | 2.679"]}, "host_crystal": {"primitive_cell_Å": ["5.0785 5.0785 5.0785", "5.0785 -5.0785 -5.0785", "-5.0785 5.0785 -5.0785"], "supercell_matrix": [[-1, 1, 0], [-1, -1, -2], [-1, -2, -1]], "nearest_image_Å": 14.4, "means_over_directions_in_r²SCAN": {"optical_permittivity": 4.31, "static_permittivity": 10.5, "mean_longitudinal_optical_phonon_meV": 70}, "masses_of_one_band_and_valley_in_HSE06": {"electron": {"density_of_states": 0.22, "harmonic_mean": 0.22}, "hole": {"density_of_states": 5.0, "harmonic_mean": 4.4}}}, "notes_on_the_results": {"notes_with_values_in_HSE06_unless_they_name_another_method": ["At the other charge's structure N_O–Sn_In(+2) has a lower electronic state than the one whose values are given: by 0.69 eV in HSE06 (net spin 2 μB), 0.94 eV in DD-r²SCAN (net spin 2 μB), 0.93 eV in HISS (net spin 2 μB) and 0.45 eV in r²SCAN (net spin 2 μB).", "In the search for starts this pair at +2 lay above its separated parts at every Fermi level, so there it isn't bound, and would last only while they can't move.", "When the lowest N_O–Sn_In(+2) was given an electron, a carrier stayed spread over the cell as it relaxed.", "In HSE06, DD-r²SCAN, HISS and r²SCAN an atom moves by over 0.6 Å, so one straight vibration describes the change only roughly.", "In r²SCAN the relaxation energy of N_O–Sn_In(+2) is from a calculated point that the curves leave out, where the carrier has partly spread. The extended curve passes above it, at 1.52 eV, since the spreading lowers that point and the extension can overshoot."]}, "run_times": ["HSE06 relaxation and search for lower electronic states in our DFT code, 4 runs (160 atoms): 24 to 36 s each on one H100.", "HSE06 in our DFT code: both charges' relaxations, the points of both curves, and the searches for lower electronic states (160 atoms): 341 s on one H100.", "HSE06 relaxation of the perfect supercell, and band edges in the primitive cell, in our DFT code (160 atoms): 18 s on one H200.", "DD-r²SCAN in our DFT code: both charges' relaxations, the points of both curves, and the searches for lower electronic states (160 atoms): 420 s on one H100.", "DD-r²SCAN relaxation of the perfect supercell, and band edges in the primitive cell, in our DFT code (160 atoms): 17 s on one H100.", "HISS in our DFT code: both charges' relaxations, the points of both curves, and the searches for lower electronic states (160 atoms): 612 s on one H100.", "HISS relaxation of the perfect supercell, and band edges in the primitive cell, in our DFT code (160 atoms): 38 s on one H200.", "r²SCAN in our DFT code: both charges' relaxations, the points of both curves, and the searches for lower electronic states (160 atoms): 1,311 s on 32 vCPUs (Intel Xeon 6975P-C).", "r²SCAN relaxation of the perfect supercell, and band edges in the primitive cell, in our DFT code (160 atoms): 28 s on 32 vCPUs (AMD EPYC)."]}